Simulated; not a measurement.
{"material": "amorphous Si₀.₈La₀.₂O₁.₃₈N₀.₃₅ on GaN", "family": "amorphous insulators on GaN and silicon carbide", "design": {"channel": "GaN", "host": "Si", "guest": "La", "share": 0.2, "nitrogen": 0.2}, "what": "one cell of amorphous Si₀.₈La₀.₂O₁.₃₈N₀.₃₅", "formula": "La8N14O55Si32", "method": "Quenched from the melt with the learned potential PET-MAD, which also gave the vibrations, and relaxed with its cell in r²SCAN (our DFT code). The gap with vibrations is from one snapshot, so its difference from the gap at rest is noisy. A gap is at Γ. It passes over one filled level for every 20 anions, and up to as many empty ones that are spread over fewer than ten atoms. The optical permittivity is from r²SCAN in VASP.", "check_against_measurements": {"summary": "Barriers for holes were compared with 18 photoemission values from three groups, mostly of simple oxides on GaN. A change of insulator within one group's values was 0.63 eV off, against 1.03 eV for predicting no change, but among the metal oxides alone it was hardly better than predicting no change. Barriers for electrons failed the same check (1.6 eV off, no better than no change), and oxynitrides, the interface's own dipole and the other properties are unchecked.", "properties": {"barrier for holes": {"bar": "missed, with an error in a change of 0.63 eV, where 0.5 was allowed and predicting no change gives 1.03", "least_change_taken_as_resolved": "0.65 eV"}}, "failed": {"barrier for electrons": "an error in a change of 1.63 eV, against a bar of 0.50 and 1.60 for predicting no change"}}, "known_limit": "Against 12 measured cases on GaN and SiC, ten of this method's conduction edges were within about 0.8 eV, as often high as low. MgO's was about 3 eV too low, and that of an oxide of Al and Ti 1.5 eV too high. So a change in the barrier for electrons between insulators was no better than predicting none.", "caveats": ["By our own rule, a cell is partly crystallised if its cations' strongest Bragg peak is over half a perfect crystal's. Glassy ones have 0.15 to 0.4 of it, and some lie between.", "The hybrid's gaps of these glasses can miss those of real films by about 2 eV either way. Silica's is 9.9 eV against a measured 8.9 (Afanas'ev and Stesmans, 2000), and MgO's barriers on GaN are 2.3 eV for holes and 0.1 for electrons, against a measured 1.2 and 2.8 (Supardan and colleagues, 2019)."], "quench_ps": 13.8, "partly_crystallised": false, "density_g_cm3": 3.249, "optical_permittivity_zz": 2.806, "gap_ev": {"r2scan": 3.798, "hse06": 4.89, "dielectric_dependent_pbe0": 6.583, "dielectric_dependent_pbe0_with_vibrations": 6.695}, "cations": {"La": {"anions_around": 6.0, "median_bond_angstrom": 2.541}, "Si": {"anions_around": 4.0, "median_bond_angstrom": 1.643}}, "largest_force_left_ev_angstrom": 0.033, "structure_from_learned_potential": {"lattice_angstrom": [[11.542, 0.0, 0.0], [0.0, 11.542, 0.0], [0.0, 0.0, 11.542]], "sites_fractional": [["La", 0.2403, 0.4886, 0.8897], ["O", 0.1621, 0.3126, 0.5511], ["Si", 0.6713, 0.9724, 0.4383], ["O", 0.3737, 0.5968, 0.7406], ["O", 0.3449, 0.8094, 0.0295], ["O", 0.6364, 0.8485, 0.4878], ["O", 0.0829, 0.5541, 0.7361], ["O", 0.8787, 0.3173, 0.8007], ["O", 0.4199, 0.6163, 0.9587], ["La", 0.8008, 0.7483, 0.5214], ["O", 0.1559, 0.2539, 0.3418], ["O", 0.5845, 0.5208, 0.2429], ["O", 0.9236, 0.065, 0.09], ["O", 0.1665, 0.1556, 0.714], ["Si", 0.8308, 0.322, 0.6703], ["Si", 0.6046, 0.178, 0.3211], ["O", 0.6851, 0.092, 0.024], ["O", 0.0515, 0.5735, 0.9601], ["Si", 0.719, 0.7191, 0.8227], ["Si", 0.5826, 0.3184, 0.7499], ["Si", 0.7823, 0.9612, 0.7735], ["O", 0.7963, 0.5657, 0.4512], ["O", 0.447, 0.7927, 0.7856], ["O", 0.9886, 0.8424, 0.44], ["O", 0.1396, 0.1355, 0.1526], ["O", 0.1051, 0.0763, 0.5201], ["O", 0.148, 0.7435, 0.614], ["Si", 0.9222, 0.9344, 0.3513], ["O", 0.695, 0.361, 0.677], ["Si", 0.5936, 0.0901, 0.6591], ["O", 0.3377, 0.2342, 0.2158], ["O", 0.2273, 0.6214, 0.0776], ["N", 0.422, 0.3511, 0.0244], ["O", 0.0181, 0.6918, 0.1603], ["Si", 0.0564, 0.3498, 0.3072], ["Si", 0.4418, 0.2509, 0.1259], ["Si", 0.5422, 0.3723, 0.9493], ["O", 0.6215, 0.2677, 0.8795], ["O", 0.8945, 0.4365, 0.6192], ["O", 0.2008, 0.8831, 0.1778], ["O", 0.4142, 0.6526, 0.1927], ["Si", 0.2262, 0.1641, 0.2595], ["O", 0.7945, 0.6676, 0.7142], ["Si", 0.2285, 0.245, 0.8042], ["Si", 0.0036, 0.1214, 0.188], ["N", 0.6742, 0.8611, 0.8079], ["N", 0.8232, 0.003, 0.4375], ["O", 0.8513, 0.8602, 0.2576], ["N", 0.2337, 0.5411, 0.5509], ["Si", 0.5217, 0.6409, 0.2858], ["La", 0.9088, 0.5341, 0.8297], ["N", 0.9599, 0.2611, 0.2204], ["Si", 0.0931, 0.6739, 0.0469], ["Si", 0.2648, 0.4046, 0.5869], ["La", 0.0583, 0.9266, 0.6253], ["N", 0.5707, 0.2694, 0.2028], ["O", 0.5056, 0.2152, 0.4163], ["Si", 0.1862, 0.1745, 0.5717], ["Si", 0.5307, 0.9052, 0.7958], ["O", 0.7691, 0.3963, 0.2146], ["Si", 0.3582, 0.6787, 0.0707], ["N", 0.5964, 0.902, 0.0961], ["O", 0.3909, 0.3707, 0.533], ["Si", 0.2235, 0.8857, 0.0343], ["Si", 0.4629, 0.6565, 0.8273], ["N", 0.4907, 0.9994, 0.8982], ["N", 0.2399, 0.0021, 0.9561], ["O", 0.4167, 0.897, 0.2563], ["Si", 0.4377, 0.2383, 0.5355], ["Si", 0.6348, 0.4074, 0.1772], ["O", 0.0066, 0.0319, 0.2975], ["O", 0.1515, 0.3121, 0.8968], ["La", 0.8114, 0.8805, 0.066], ["O", 0.2637, 0.0464, 0.3251], ["O", 0.4492, 0.1148, 0.0617], ["O", 0.5124, 0.9756, 0.6738], ["Si", 0.905, 0.4901, 0.4875], ["La", 0.3657, 0.7076, 0.553], ["Si", 0.5547, 0.8947, 0.2336], ["La", 0.113, 0.6657, 0.327], ["Si", 0.118, 0.6055, 0.6114], ["Si", 0.2831, 0.9109, 0.2917], ["O", 0.7031, 0.0815, 0.7523], ["O", 0.3443, 0.1827, 0.8546], ["N", 0.5178, 0.2182, 0.6633], ["O", 0.864, 0.9936, 0.8811], ["Si", 0.5657, 0.0226, 0.0239], ["O", 0.0092, 0.59, 0.5124], ["N", 0.7453, 0.2219, 0.3664], ["Si", 0.7863, 0.1397, 0.4857], ["N", 0.6564, 0.0856, 0.5313], ["N", 0.6057, 0.0194, 0.3122], ["O", 0.3245, 0.1542, 0.5452], ["O", 0.5975, 0.7615, 0.2732], ["La", 0.833, 0.1855, 0.9536], ["O", 0.8542, 0.2103, 0.5874], ["O", 0.1126, 0.4722, 0.2765], ["O", 0.1185, 0.7993, 0.9847], ["O", 0.602, 0.6394, 0.8291], ["Si", 0.362, 0.0681, 0.9337], ["O", 0.6412, 0.4295, 0.0351], ["O", 0.4709, 0.632, 0.414], ["Si", 0.8428, 0.3123, 0.2993], ["O", 0.2785, 0.36, 0.7263], ["O", 0.5121, 0.4239, 0.8162], ["O", 0.8043, 0.7022, 0.9327], ["O", 0.8616, 0.912, 0.669], ["O", 0.254, 0.8153, 0.3908], ["N", 0.9361, 0.3805, 0.3955]]}, "structure_after_r2scan": {"lattice_angstrom": [[11.726, 0.13, -0.097], [0.13, 11.321, -0.017], [-0.097, -0.017, 11.885]], "sites_fractional": [["La", 0.2448, 0.4973, 0.8806], ["O", 0.173, 0.3122, 0.5461], ["Si", 0.6648, 0.9682, 0.4428], ["O", 0.3751, 0.5984, 0.738], ["O", 0.3489, 0.8168, 0.0297], ["O", 0.6319, 0.8429, 0.4915], ["O", 0.0849, 0.5618, 0.73], ["O", 0.8836, 0.3089, 0.8015], ["O", 0.4212, 0.6208, 0.9514], ["La", 0.7948, 0.7423, 0.5323], ["O", 0.1578, 0.2619, 0.336], ["O", 0.5833, 0.5176, 0.2465], ["O", 0.9195, 0.0639, 0.0929], ["O", 0.181, 0.1558, 0.7079], ["Si", 0.831, 0.3189, 0.6761], ["Si", 0.6017, 0.1778, 0.3256], ["O", 0.6862, 0.0804, 0.0199], ["O", 0.0601, 0.586, 0.9518], ["Si", 0.7174, 0.7127, 0.8237], ["Si", 0.5865, 0.3227, 0.7567], ["Si", 0.7824, 0.9571, 0.776], ["O", 0.7926, 0.5596, 0.4629], ["O", 0.4499, 0.7955, 0.7839], ["O", 0.9755, 0.8297, 0.4253], ["O", 0.13, 0.1309, 0.1602], ["O", 0.1222, 0.0778, 0.515], ["O", 0.1407, 0.7495, 0.6033], ["Si", 0.9062, 0.9293, 0.3454], ["O", 0.6994, 0.3667, 0.6919], ["Si", 0.5981, 0.0928, 0.6615], ["O", 0.3313, 0.2322, 0.2049], ["O", 0.2346, 0.6245, 0.0682], ["N", 0.4253, 0.3509, 0.0256], ["O", 0.0265, 0.7009, 0.1493], ["Si", 0.0481, 0.3501, 0.3096], ["Si", 0.44, 0.2512, 0.1271], ["Si", 0.543, 0.3696, 0.9541], ["O", 0.6239, 0.2658, 0.8825], ["O", 0.8971, 0.4299, 0.6228], ["O", 0.2059, 0.886, 0.1764], ["O", 0.4213, 0.6519, 0.1805], ["Si", 0.2231, 0.167, 0.2558], ["O", 0.7923, 0.6611, 0.7184], ["Si", 0.2387, 0.2471, 0.7972], ["Si", 0.9967, 0.1174, 0.1925], ["N", 0.6751, 0.8591, 0.8088], ["N", 0.8172, 0.995, 0.4417], ["O", 0.8355, 0.8615, 0.2509], ["N", 0.2314, 0.5447, 0.5498], ["Si", 0.5168, 0.6399, 0.2823], ["La", 0.9195, 0.5336, 0.8285], ["N", 0.9538, 0.2583, 0.2289], ["Si", 0.103, 0.6834, 0.0411], ["Si", 0.2692, 0.4071, 0.5856], ["La", 0.0436, 0.9299, 0.5971], ["N", 0.5659, 0.2663, 0.2077], ["O", 0.51, 0.2217, 0.4207], ["Si", 0.2021, 0.1729, 0.5708], ["Si", 0.5331, 0.9071, 0.7982], ["O", 0.7642, 0.391, 0.221], ["Si", 0.3629, 0.6817, 0.0633], ["N", 0.5953, 0.8996, 0.1046], ["O", 0.395, 0.378, 0.5348], ["Si", 0.2293, 0.8965, 0.038], ["Si", 0.4641, 0.6565, 0.8233], ["N", 0.492, 0.9954, 0.9036], ["N", 0.2462, 0.0203, 0.9711], ["O", 0.4167, 0.897, 0.2572], ["Si", 0.4461, 0.244, 0.5379], ["Si", 0.6322, 0.4027, 0.1812], ["O", 0.9934, 0.0258, 0.2991], ["O", 0.1622, 0.3181, 0.8852], ["La", 0.8059, 0.8764, 0.064], ["O", 0.2649, 0.0497, 0.3234], ["O", 0.4543, 0.1154, 0.0615], ["O", 0.516, 0.9815, 0.6813], ["Si", 0.9044, 0.4843, 0.4946], ["La", 0.3614, 0.7048, 0.544], ["Si", 0.5532, 0.8937, 0.2371], ["La", 0.1001, 0.6726, 0.3231], ["Si", 0.1153, 0.6085, 0.6064], ["Si", 0.2846, 0.9115, 0.2892], ["O", 0.7071, 0.0826, 0.7521], ["O", 0.3531, 0.1838, 0.8505], ["N", 0.5262, 0.2265, 0.6638], ["O", 0.8614, 0.9874, 0.8832], ["Si", 0.5658, 0.0176, 0.0268], ["O", 0.0048, 0.5868, 0.515], ["N", 0.742, 0.2196, 0.3716], ["Si", 0.7799, 0.1364, 0.489], ["N", 0.6543, 0.0825, 0.5352], ["N", 0.6016, 0.0177, 0.3192], ["O", 0.3389, 0.1544, 0.547], ["O", 0.5944, 0.7585, 0.2787], ["La", 0.8285, 0.1799, 0.952], ["O", 0.8467, 0.2061, 0.5904], ["O", 0.0927, 0.4779, 0.2775], ["O", 0.1278, 0.8115, 0.9843], ["O", 0.6014, 0.6362, 0.8268], ["Si", 0.3678, 0.0729, 0.9369], ["O", 0.6399, 0.4223, 0.0427], ["O", 0.4583, 0.6311, 0.4027], ["Si", 0.8389, 0.3085, 0.3068], ["O", 0.2847, 0.3631, 0.7207], ["O", 0.5133, 0.4263, 0.8249], ["O", 0.8017, 0.6931, 0.9313], ["O", 0.8588, 0.9081, 0.6734], ["O", 0.2519, 0.8152, 0.3843], ["N", 0.9331, 0.3759, 0.4007]]}, "run_times": ["r²SCAN and HSE06 on the channel's crystal in our DFT code (4 atoms): 11 s on 16 vCPUs (Intel Xeon).", "melt, quench and vibrations of the glass with PET-MAD, 6 runs (109 atoms): 843 to 1,256 s each on 4 vCPUs (Intel Xeon).", "r²SCAN relaxation of the glass in our DFT code, 6 runs (109 atoms): 175 to 300 s each on 16 vCPUs (AMD EPYC, Intel Xeon).", "levels of the glass in our DFT code, once with HSE06 and twice with dielectric-dependent PBE0, 6 runs (109 atoms): 195 to 388 s each on 16 vCPUs (AMD EPYC, Intel Xeon).", "melt and quench of the insulator on the channel with PET-MAD, 10 runs (299 atoms): 938 to 2,266 s each on 16 vCPUs (AMD EPYC, Intel Xeon).", "r²SCAN relaxation of the stack in our DFT code, 10 runs (389 atoms): 418 to 1,107 s each on 16 vCPUs (AMD EPYC, Intel Xeon)."]}